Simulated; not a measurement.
{"formula": "Cs2WBr2F4", "space_group": "I4/mmm", "property": "altermagnetism and spin splitting", "method": {"name": "r²SCAN+U+rVV10 (U = 3 eV on W)", "program": "dft", "known_error": "Its classing of a given order agreed with a second analysis for all 137 antiferromagnets in our tests, so it is as sure as the calculated order and structure."}, "notes": ["These values belong to the calculated collinear order, which may well not be the real one, and another order would have others.", "In the calculated order, spins are opposed in all of the W–W pairs at 6.68 Å and in none at 7.14 Å. The real crystal's pattern can be another.", "The values leave out spin–orbit coupling.", "The remaining notes are on the crystal's structure and ground state.", "The magnetic orders were compared without spin–orbit coupling, which is strong on W, and can change which is lowest.", "r²SCAN+U+rVV10 can choose the wrong magnetic order, or give one to a crystal that really has none."], "caution": "The crystal's structure or ground state is in some doubt; see the notes after the results.", "structure": {"cell": {"a": 7.135, "c": 8.743}, "sites": [["Cs", "4d", 0, 0.5, 0.25], ["W", "2a", 0, 0, 0], ["Br", "4e", 0, 0, 0.2956], ["F", "8h", 0.1935, 0.1935, 0]], "relaxed_in": "r²SCAN+U+rVV10 (U = 3 eV on W)", "starting_structure": "a calculated one from the Alexandria database"}, "values": {"is_altermagnet": false, "largest_spin_moment_within_a_sphere_μB": 0.89}, "ground_state": {"method": "r²SCAN+U+rVV10", "program": "dft", "energy_above_hull_meV_per_atom": 0, "magnetic_order": "antiferromagnetic"}, "notes_on_the_results": {"notes": ["It isn't an altermagnet, since a translation takes one spin's atoms to the other's, which makes the two spins' bands the same at every k-point. None of the orders that were searched is one.", "The remaining notes are on the crystal's structure and ground state.", "The gap in r²SCAN+U+rVV10 may be too narrow, but a U on Mo or W can also open a gap in a crystal that is really a metal."]}}